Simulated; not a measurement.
{"formula": "IrPdPt6", "space_group": "P4/mmm", "property": "orbital make-up of the electronic states", "method": {"name": "r²SCAN, with Löwdin's projections of the states", "program": "our DFT code", "known_error": "In our tests on 61 crystals, our DFT code and VASP agreed within 0.05 eV on a centre and 1 point on a share nine times in ten, but another choice of orbitals often changes a share by 10 to 60% of itself, and typically moves a centre by 0.1 eV, or by 0.3 for an early metal's d and 0.7 for a metal's p."}, "notes": ["Our DFT code projects the states on free atoms' orbitals, made orthogonal by Löwdin's method, and our own script averages over energy, so counts and shares are approximate.", "A shell's centre is the mean energy of the middle 80% of its filled states, over all its element's atoms, and its marks are the means around their 10% and 90% points. Its count includes its share of the bonds, so a formally empty shell has one too.", "Energies are from the Fermi level, and states are counted down to −12 eV. A shell may have gaps between its marks, so its centre is a mean and needn't be a level. Weight in a distant band can pull a mark far out, and the centre too.", "Densities of states are of both spins, and are converged to about 5%, except beside narrow peaks and in dips. Those at the Fermi level are averaged over about 0.1 eV, so beside a steep edge they take in its tail.", "The rest of the states lies in shells that aren't named, such as most elements' outer s, or in no orbital, as between the atoms. Most metals' empty p shells aren't projected on, so their neighbours' counts and shares take in part of that weight.", "These states are calculated without spin–orbit coupling, which would split Ir 5d and Pt 5d."], "caution": "The crystal's structure or ground state is in some doubt; see the notes after the results.", "structure": {"cell": {"a": 3.926, "c": 7.841}, "sites": [["Ir", "1a", 0, 0, 0], ["Pd", "1b", 0, 0, 0.5], ["Pt", "1c", 0.5, 0.5, 0], ["Pt", "1d", 0.5, 0.5, 0.5], ["Pt", "4i", 0, 0.5, 0.2469]], "relaxed_in": "r²SCAN", "starting_structure": "a calculated one from the Alexandria database"}, "values": {"filled_shells": {"Ir 5d": {"electrons_per_atom": 7.9, "centre_eV": -3.3, "lower_mark_eV": -6.4, "upper_mark_eV": -0.5}, "Pd 4d": {"electrons_per_atom": 9.2, "centre_eV": -2.86, "lower_mark_eV": -5.5, "upper_mark_eV": -0.7}, "Pt 5d": {"electrons_per_atom": 8.9, "centre_eV": -3.55, "lower_mark_eV": -6.2, "upper_mark_eV": -0.7}}, "states_at_the_fermi_level_per_eV_per_atom": 1.42, "mean_states_per_eV_per_atom_in_ranges_from_the_fermi_level": {"−1.5 to 0 eV": 1.26, "−0.3 to 0 eV": 1.53, "0 to 0.3 eV": 1.35, "0 to 1.5 eV": 0.64}, "shares_at_the_fermi_level_percent": {"Pt 5d": 70, "Ir 5d": 18, "Pd 4d": 9, "the rest": 4}, "states_at_the_fermi_level_per_eV_per_atom_of_its_element": {"Ir 5d": 2.03, "Pd 4d": 0.99, "Pt 5d": 1.32}}, "ground_state": {"method": "r²SCAN", "program": "our DFT code", "energy_above_hull_meV_per_atom": 37, "magnetic_order": "ferromagnetic"}, "notes_on_the_results": {"notes": ["Within 1.5 eV of the Fermi level the density of states, per eV and atom and averaged over about 0.1 eV, is highest (1.55) at −0.15 eV. Within 1.5 eV of the Fermi level it is lowest (0.27) at +1.25 eV.", "The remaining notes are on the crystal's structure and ground state.", "DFT often gives a metal weak moments that the real one lacks, so this one's may not be real.", "The ground state leaves out spin–orbit coupling, which is strong on Ir, and can change or remove the moments, and with them the order and any gap."]}, "run_times": {"this_property": ["Our DFT code, r²SCAN single point with density of states (8 atoms, 405 k-points, 2,601-point k-mesh for the density of states, spin-polarised): 31 s on 16 vCPUs (AMD EPYC)."]}}